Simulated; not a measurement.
{"formula": "CsPrW2O8", "space_group": "C2/c", "property": "refractive index and optical absorption", "method": {"name": "r²SCAN by independent particles, moved to HSE06's gap, without excitons, local fields, phonons or spin–orbit coupling", "program": "our DFT code", "known_error": "We have no test with 4f electrons held in the core, and in our tests on 54 other crystals with direct gaps over 1.2 eV, it missed the refractive index measured below the gap by 3% on average."}, "notes": ["If p, d or f levels of W form a band edge, spin–orbit coupling mixes them, which can brighten a weak or forbidden transition, though not one that parity forbids, and can shrink the spread between polarisations. The 4f electrons of Pr are held in the core, so every transition from or to them is missing, and the real crystal can absorb light below these onsets.", "The onsets share the error of HSE06's gap. In our tests on 35 oxides of early transition metals to which it gave over 4 eV, HSE06's gap was always wider than the measured one, mostly an edge of absorption, by 1.0 eV on average.", "Coordinates of k are in the reciprocal axes of the conventional cell.", "The remaining notes are on the crystal's structure and ground state.", "Pr is calculated as trivalent, with its 4f electrons held in the core, so their moment and levels are left out. Its PAW file is pslibrary's, regenerated with an added f projector that was set by agreement with VASP.", "Pr's filled 4f level can really lie above the anions' bands, and narrow the gap greatly.", "The gap in r²SCAN is usually too narrow, unless a real 4f level lies inside it.", "The ground state's values with spin–orbit coupling are our DFT code's without it, plus the changes that VASP finds in r²SCAN, since our DFT code can't add it with our PAW files that hold 4f electrons in the core."], "caution": "Some of these results are doubtful; see the notes after them.", "structure": {"cell": {"a": 10.906, "b": 10.855, "c": 7.741, "beta": 130.33}, "sites": [["Cs", "4e", 0, 0.1956, 0.25], ["Pr", "4e", 0, 0.7732, 0.25], ["W", "8f", 0.1895, 0.4974, 0.728], ["O", "8f", 0.0248, 0.3961, 0.975], ["O", "8f", 0.1374, 0.0733, 0.7006], ["O", "8f", 0.1835, 0.4344, 0.4302], ["O", "8f", 0.2343, 0.1554, 0.1409]], "relaxed_in": "r²SCAN", "starting_structure": "a calculated one from the Alexandria database"}, "values": {"refractive_index_at_long_wavelengths": 2.06, "electronic_permittivity": 4.24, "refractive_index_at_589_nm": 2.11, "refractive_index_at_589_nm_by_polarisation": {"at 60° from c": 2.07, "at 20° from a": 2.12, "along b": 2.13}, "birefringence_at_long_wavelengths": 0.048, "birefringence_at_589_nm": 0.051, "abbe_number": 32, "onset_of_direct_absorption_at_1_per_μm_eV": 5.35, "onset_above_band_gap_eV": 0.12, "onset_of_direct_absorption_at_10_per_μm_eV": 5.52, "direct_absorption_at_589_nm_per_μm": 0, "efficiency_of_an_ideal_solar_cell_0.5_μm_thick_by_direct_absorption_percent": 0.0}, "ground_state": {"method": "r²SCAN", "program": "our DFT code", "energy_above_hull_meV_per_atom": 0, "magnetic_order_without_4f_moments": "none"}, "notes_on_the_results": {"notes": ["Every transition is moved up by 1.06 eV, which makes the least direct gap 5.26 eV, as in HSE06. The band gap in HSE06 is 5.24 eV, and without phonons nothing is absorbed between the two.", "The transition across r²SCAN's least direct gap, at a point near k = (0, 0.27, 0), is weak: its Kane energy 2|p|²/m is 0.02 eV, as a mean over polarisations. The first transition at that point whose mean Kane energy is 1 eV or more lies 0.77 eV higher.", "Some polarisation reaches 1 per μm at 5.31 eV, and at 5.45 eV all of them do, a spread of 0.14 eV. The first polarisation lies at 26° from a and the last along c, 78° apart.", "Up to 12 eV, the mean ε₂, smoothed by 0.1 eV, has peaks of 7.2 at 6.3 eV and 5.1 at 10.5 eV.", "Spin–orbit coupling, which is left out, narrows the least direct gap by an estimated 0.06 eV, and may move the onsets by as much.", "The remaining notes are on the crystal's structure and ground state.", "Learned potentials relaxed some other structures of this formula and put them higher, and DFT didn't calculate them, so one may still be lower."]}, "run_times": {"this_property": ["Our DFT code, HSE06 single point with band energies (24 atoms, 16 k-points, bands at 4 k-points): 1.9 min on 16 vCPUs (Intel Xeon).", "Our DFT code, r²SCAN single point with independent-particle optics (24 atoms, 48 k-points, 200 bands, k·p interpolation between the k-points): 3.6 min on 4 vCPUs (Intel Xeon).", "Our DFT code, r²SCAN single point with independent-particle optics (24 atoms, 48 k-points, 1 k-point for the optics, 73 empty bands): 64 s on 4 vCPUs (Intel Xeon).", "Together these used 50 vCPU-minutes."]}}